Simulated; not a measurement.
{"formula": "Ba2Y(CO3)2F3", "space_group": "Pbcn", "property": "point defect", "of": {"defect": "O on F's site", "site": ["F", "8d", 0.0941, 0.1504, 0.578]}, "method": {"name": "r²SCAN supercell at one k-point, searched from several starting structures in PBEsol, corrected for its size, and set against HSE06's band edges", "program": "VASP 6.6.1, with our DFT code for the band edges and the permittivity, and pydefect 0.10.1 for the correction", "known_error": "This sort of defect wasn't checked systematically, but donors' levels deeper than 0.1 eV were 0.4 eV from measured ones on average, and anion vacancies' 0.6 eV; formation energies were 0.5 eV off for Schottky and Frenkel pairs, nearly all in halides, and a like calculation of neutral oxygen vacancies was 0.8 eV off."}, "notes": ["The remaining notes are on the crystal's structure and ground state.", "The gap in r²SCAN is typically 20 to 30% too narrow, by our tests."], "caution": "Some of these results are doubtful; see the notes after them.", "values": {"host_band_gap_eV": 7.36, "stable_charges": null, "transition_levels": [{"charges": "+1/0", "above_valence_band_eV": null, "below_conduction_band_eV": null}, {"charges": "0/-1", "above_valence_band_eV": 2.11, "below_conduction_band_eV": 5.25}], "formation_energy_with_fermi_level_at_valence_band_top_eV": {"+1": null, "0": 1.82, "-1": 3.94}, "formation_energy_with_fermi_level_in_mid_gap_eV": 0.26, "growth_for_these_energies": {"favours_the_defect": "most", "chemical_potentials_from_elements_at_0_K_eV": {"O": -1.1, "F": -3.32}, "in_equilibrium_with": ["O₂ gas at 1000 K and 1 bar", "solid BaCO₃ from the Materials Project", "solid YOF from the Materials Project"]}, "opposite_growth": {"chemical_potentials_from_elements_at_0_K_eV": {"O": -2.05, "F": -3.25}, "in_equilibrium_with": ["elemental C", "solid BaCO₃ from the Materials Project", "solid Ba₄Y₃F₁₇ from the Materials Project", "solid CO₂ from the Materials Project"], "adds_to_formation_energy_eV": 1.02}, "unpaired_electrons": {"+1": null, "0": 1, "-1": 0}, "capture_of_a_carrier": {"charge_before": 0, "captures": "electron", "zero_phonon_line_eV": 5.25, "relaxation_energy_eV": 1.45, "mean_phonon_energy_meV": 45, "huang_rhys_factor": 31.8, "classical_barrier_to_nonradiative_capture_eV": 2.5, "emission_peak_if_radiative_eV": 3.8, "emission_width_at_300_K_eV": 0.72}}, "structure": {"cell": {"a": 9.467, "b": 6.96, "c": 11.805}, "sites": [["Ba", "8d", 0.1203, 0.2382, 0.0711], ["Y", "4c", 0, 0.7726, 0.25], ["C", "8d", 0.1943, 0.4795, 0.3204], ["O", "8d", 0.0894, 0.4797, 0.8862], ["O", "8d", 0.1876, 0.4562, 0.7176], ["O", "8d", 0.202, 0.1197, 0.8552], ["F", "4c", 0, 0.1003, 0.25], ["F", "8d", 0.0941, 0.1504, 0.578]], "relaxed_in": "r²SCAN", "starting_structure": "a measured one from the Crystallography Open Database"}, "ground_state": {"method": "r²SCAN", "program": "our DFT code", "energy_above_hull_meV_per_atom": 0, "magnetic_order": "none"}, "notes_on_the_results": {"notes": ["Charges from +1 to −1 were calculated, in a supercell of 112 atoms whose images lie 11.7 Å apart. There, at one mean-value k-point, away from Γ, VASP relaxed about 20 defect structures with PBEsol, and then, with r²SCAN, the best at each charge that the defect held. A relaxation stops, often at its first step in the second functional, once it is predicted to gain under 4 meV more in the first or 8 meV in the second, and that gain is counted. One that runs out of steps may have up to 50 meV left. The size correction (after Kumagai and Oba) uses a static permittivity of 7.8 to 9.8 by axis. Of two sites it is on the one that is lowest at a charge of −1, by 0.40 eV in PBEsol. Its other charges were started only there, and on another site its levels may differ.", "Aligned by the mean electrostatic potential, HSE06's valence-band top lies 0.88 eV below r²SCAN's, and its conduction-band bottom 0.44 eV above r²SCAN's, whose gap is 6.05 eV with the supercell's settings. Unless it is said below, a deep level stays put while those edges move, so its depth changes by that edge's shift.", "At a charge of −1, it has 1 Y at 2.11 Å and 3 Ba at 2.63 Å, where F had 1 Y at 2.28 Å and 3 Ba at 2.72 to 2.81 Å. At a charge of 0, with one unpaired electron and 87% of the atoms' spin on one O, it has 1 Y at 2.32 Å, 3 Ba at 2.76 to 2.81 Å and 1 F at 2.81 Å, where F had 1 Y at 2.28 Å, 3 Ba at 2.72 to 2.81 Å and 1 F at 2.82 Å. At a charge of +1, it has 1 O at 1.45 Å, 1 Y at 2.29 Å and 1 Ba at 2.83 Å, where F had 1 Y at 2.28 Å and 3 Ba at 2.72 to 2.81 Å (of which 2 Ba are now 3.86 to 4.78 Å away), and lies 2.0 Å off the site.", "At a charge of 0 the defect can capture an electron from the conduction-band bottom, which frees 5.25 eV. The atoms then move, by 4.5 amu^½ Å in mass-weighted distance, and give 1.45 eV to phonons, so the emission peaks at 3.80 eV. Of that relaxation, 0.43 eV is the correction for the cell's size, mostly for the ions' polarisation beyond it. The motion and its forces are only those within the cell. By the forces that set off that motion, the phonons' mean energy is 45 meV, and so the Huang–Rhys factor is 32. That makes the band 0.60 eV wide at half its height in the cold, and 0.72 eV at 300 K. The two states' parabolas cross 2.5 eV up, which is the classical barrier to capture without light. Any error in HSE06's gap passes into these energies. Stiff modes rule the phonons' mean energy, so the Huang–Rhys factor is a lower bound. The electron is taken from its band's edge, though by this method it first traps itself in this crystal, by 1.87 eV, which would lower the zero-phonon line by as much. In our tests in GaN, this method's emission peaks were 0.15 to 0.9 eV too low.", "F₂ and O₂ are taken as no richer than at 1000 K and 1 bar, and all else is at 0 K. With the Fermi level less than 3.43 eV below the conduction-band bottom its energy is below zero, so it would form until it had pushed the Fermi level back.", "By this method, the last hole at a charge of +1 is bound hardly more deeply, if at all, than one that traps itself in the perfect crystal, which gains 1.07 eV with its self-interaction avoided. So it may belong or pass to the host, and that charge may not be stable. At a charge of +1 it has moved so far that it is really an interstitial beside a vacancy. Only the nearest neighbours are listed, so longer bonds may be left out. HSE06 often makes so wide a gap too narrow, by a few tenths of an eV or, in the widest, by over 2 eV, so levels may lie further from one edge or both than is given, and one just inside the true gap may be missed. The edges' error also passes into the formation energies of charged states, and of those with a shallow or localised carrier.", "At positive charges the search also started with this O bonded to a neighbouring atom. The sites were compared without such starts, which only the reported one had. Where that left a charge with several likely forms, r²SCAN relaxed each, and chose among them. A lower form that none of the starts leads to isn't ruled out.", "With two or more holes, this defect may have a lower structure than the search found, since the atoms around it can then bond or move in more ways than were tried. So the values that this is likeliest to change aren't given, and the others are for the structures that were found."]}, "run_times": {"this_property": ["Our DFT code, r²SCAN single point (56 atoms, 12 k-points): 17 s on 4 vCPUs (AMD EPYC 9R45).", "Our DFT code, HSE06 single point with band energies (56 atoms, 8 k-points, bands at 5 k-points): 6.5 min on 32 vCPUs (AMD EPYC).", "Our DFT code, r²SCAN single point with band energies (56 atoms, 45 k-points, bands at 4 k-points): 25 s on 16 vCPUs (AMD EPYC).", "Our DFT code, r²SCAN DFPT Γ-point phonons, permittivity and Born charges with their ground state (56 atoms, 12 k-points, further k-points of its own for the field's response): 4.3 min on 16 vCPUs (AMD EPYC).", "pydefect, finite-size charge corrections, 22 runs: 2 to 7 s each on 4 vCPUs, summing to 64 s.", "Its runs, timed or not, include those on the perfect crystal, and any on an element, but not those behind its hull of competing phases."]}}